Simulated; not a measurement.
{"formula": "YCuZnGa2", "space_group": "I-4m2", "property": "plasma frequency and Fermi velocity", "method": {"name": "r²SCAN", "program": "The DFT code and BoltzTraP2 26.3.1", "known_error": "In our tests on 28 metals, its plasma frequencies missed the measured ones by 13% in the median and were mostly too high, most of all in the magnets Fe and FeSn, at 1.7 and 2.6 times the measured."}, "notes": ["BoltzTraP2 interpolated the bands from 210 irreducible k-points. The sums over the Fermi surface are at 300 K, without spin–orbit coupling. The plasma frequency is Drude's, unscreened. All electrons are taken to have one mean free path λ, which isn't calculated. Correlations that make electrons heavier are left out."], "structure": {"cell": {"a": 4.105, "c": 10.304}, "sites": [["Y", "2a", 0, 0, 0], ["Cu", "2c", 0, 0.5, 0.25], ["Zn", "2d", 0, 0.5, 0.75], ["Ga", "4e", 0, 0, 0.3818]], "relaxed_in": "r²SCAN", "starting_structure": "a calculated one from the Alexandria database"}, "values": {"plasma_frequency_eV": 6.21, "rms_fermi_velocity_1e5_m_per_s": 9.03, "resistivity_times_mean_free_path_1e-16_ohm_m2": 12.1, "lowest_plasma_frequency_eV": 5.75, "highest_plasma_frequency_eV": 7.04, "resistivity_times_mean_free_path_along_best_axis_1e-16_ohm_m2": 9.51, "resistivity_times_mean_free_path_along_worst_axis_1e-16_ohm_m2": 14.1}, "ground_state": {"method": "r²SCAN", "program": "dft", "energy_above_hull_meV_per_atom": 7, "magnetic_order": "none"}, "notes_on_the_results": {"notes": ["The plasma frequency is 5.75 eV in the ab plane and 7.04 along c, with a root mean square of 6.21. On their own k-mesh, these sums have 0.31 states per eV and atom at the Fermi level.", "The resistivity times λ is 14.1 × 10⁻¹⁶ Ω m² in the ab plane and 9.51 along c, with a harmonic mean of 12.1."]}, "run_times": {"this_property": ["r²SCAN single point with band energies, 3 runs (5 atoms, 512 k-points): from 16 s (bands at 89 k-points) to 38 s (bands at 320 k-points) on 4 vCPUs (Intel Xeon), summing to 78 s.", "BoltzTraP2, band interpolation and Boltzmann transport, 2 runs (5 atoms, 3 bands): 8 s (89 irreducible k-points) and 8 s (210 irreducible k-points) on 4 vCPUs (AMD EPYC).", "Together these used 6.3 vCPU-minutes."]}}